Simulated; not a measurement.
{"formula": "LiCa3OsO6", "space_group": "R-3c", "property": "sound speeds, the Debye temperature, and rough estimates of the thermal conductivity", "method": {"name": "Christoffel's equation for sound, starting from the crystal as relaxed in PBE+D3", "program": "dft", "run_in": "PBE+D3", "by_quantity": ["Debye temperature, longitudinal speed of sound, transverse speed of sound: PBE+D3, from the elastic constants"], "in_general": "The elastic constants, from strained cells in the ground state's own method, give the speeds and the Debye temperature. Cahill's model gives the conductivity of a glass, and Slack's formula a rough one for the crystal, with no scattering calculated and the anharmonicity guessed from Poisson's ratio. In our test on 51 measured crystals, with r²SCAN's elastic constants, Slack's was typically off by a factor of 2.6, either way. The ground state's own program gives the stresses. Our own scripts fit the elastic constants to them, and apply the published formulas."}, "structure": {"cell": {"a": 9.236, "c": 10.711}, "sites": [["Li", "6a", 0, 0, 0.25], ["Ca", "18e", 0.3555, 0, 0.25], ["Os", "6b", 0, 0, 0], ["O", "36f", 0.0277, 0.1848, 0.3925]], "relaxed_in": "PBE+D3", "starting_structure": "a measured one from the Crystallography Open Database"}, "values": {"longitudinal_sound_speed_of_a_polycrystal_in_km/s": 6.0, "shear_sound_speed_of_a_polycrystal_in_km/s": 3.37, "Debye_mean_of_the_sound_speeds_in_km/s": 3.74, "highest_sound_speed_in_any_direction_in_km/s": 6.36, "lowest_sound_speed_in_any_direction_in_km/s": 3.07, "acoustic_impedance_of_a_polycrystal_in_MRayl": 31.2, "Debye_temperature_from_the_elastic_constants_in_K": 487, "least_lattice_thermal_conductivity_at_300_K_by_Cahill's_model_in_W/(m_K)": 1.15, "lattice_thermal_conductivity_at_300_K_by_Slack's_formula_in_W/(m_K)": 5.3}, "notes_on_the_results": {"notes": ["Sound, from the elastic constants by the DFT code's PBE+D3: in a polycrystal 6.00 km/s lengthwise and 3.37 in shear, from a bulk modulus of 108 GPa, a shear modulus of 59.2 GPa and a density of 5.21 g/cm³. Its acoustic impedance is 31.2 MRayl.", "The three waves' speeds in km/s are 5.94, 3.47 and 3.07 along a; 6.36, 3.46 and 3.46 along c. Over all directions they range from 3.07 to 6.36.", "Debye temperature: 487 K, from a mean speed of 3.74 km/s, which is over the single crystal's directions and weights the slowest waves most.", "Cahill's model gives 1.15 W/(m K) at 300 K for the conductivity that its lattice would have as a glass, which is roughly the least that it could have.", "Slack's formula gives 5.3 W/(m K) at 300 K, for 22 atoms in the primitive cell and a Grüneisen parameter of 1.59, which is only guessed from Poisson's ratio, 0.27. No scattering of phonons was calculated."]}, "run_times": {"this_calculation": ["PBE+D3 relaxation in a fixed cell for the elastic constants, 5 runs (22 atoms, 256 k-points, spin-polarised): from 28 s (1 step) to 2.4 min (4 steps) on 16 vCPUs, summing to 7.3 min."]}}